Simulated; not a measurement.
{"material": "Pd(111) on HfO₂(001) (baddeleyite structure)", "family": "metal films on oxides and halides", "design": {"metal": "Pd(111)", "substrate": "HfO2(001)"}, "interface": "Pd(111) on HfO₂(001) (baddeleyite structure)", "metal_structure": "fcc", "model": "A clean film on a clean face, at 0 K. It is strained to a common cell with at least six of its atoms to a layer, and never to a smaller one or a multiple of that, even where the two lattices match, so it usually meets the face at many different sites. The work of adhesion is the work to part them, or twice the metal's surface energy if that is less. The contact angle follows from it by the Young–Dupré equation.", "method": "r²SCAN+rVV10 with PAW at 450 eV, in the DFT code. The learned potential PET-MAD searched for the face's reconstruction and the film's placing, and DFT relaxed the lowest that it found, with the ceramic's lower half held and the film's outer layers rigid. There is no dipole correction. Each material's crystal and surface energy, and an insulator's band edges, were calculated once beforehand, and aren't among this design's timed runs.", "check_against_measurements": {"summary": "The work of adhesion was compared with published wetting, mostly read at second hand (Harding 1970, Ogino 1973, Li 1992, Gladkikh 2015, and others). Nearly all is of liquid drops, whose works were divided by 0.78, the median ratio of the liquids' measured tensions to the calculated surface energies. On 46 pairs, changes were 0.73 J/m² off, against 0.84 for predicting none, but changes of substrate alone were no better than predicting none, and Fe, Co and Ni on silica came out about 1 J/m² too low. So the least change is supported only for a change of metal. A single contact angle, fitted to all pairs, does better, at 0.60. Pairs that reacted in the laboratory were left out, though some are allowed here, such as Ti on MgO. The angle was not scored, and the height and the barrier are unchecked. Three pairs that were found later, on Y₂O₃ and BaTiO₃, were missed by 0.4 to 0.6 J/m², and leave those figures nearly as they are. Only 16 of the listed crystals were compared, so the rest are unchecked, as are films of Sb, Bi and compounds.", "properties": {"work of adhesion": {"bar": "missed, with an error in a change of 0.73 J/m² where at most 0.45 was allowed, and 73% of signs right where 80% were needed", "least_change_taken_as_resolved": "0.8 J/m²"}}, "failed": {"a work of adhesion's change between two substrates": "an error in a change of 0.68 J/m², against a bar of 0.45 and 0.60 for predicting no change"}}, "known_limit": "The work to part is the strained film's, while the metal's surface energy is the unstrained one. The contact angle, the cap on the work of adhesion and any interface energy therefore mix the two, and may be biased where the strain changes the film's area by over 5%, as it does in this cell. The size of that bias wasn't calculated.", "work_of_adhesion_J_per_m2": 1.47, "work_to_part_J_per_m2": 1.47, "work_to_part_before_sides_relax_J_per_m2": 1.66, "work_to_part_by_PET_MAD_J_per_m2": 1.02, "given_back_as_sides_relax_J_per_m2": {"film": 0.06, "ceramic": 0.13}, "contact_angle_degrees": 103, "metal_surface_energy_J_per_m2": 1.89, "ceramic_surface_energy_mean_of_both_faces_J_per_m2": 2.01, "first_layer_above_highest_ceramic_atom_angstrom": 1.67, "first_layer_to_nearest_ceramic_atom": {"Pd–O": {"least_angstrom": 1.99, "mean_angstrom": 2.41, "film_atoms": 15, "film_atoms_near_the_least": 10, "near_means_within_angstrom": 0.35}, "Pd–Hf": {"least_angstrom": 2.66, "mean_angstrom": 3.1, "film_atoms": 15, "film_atoms_near_the_least": 6, "near_means_within_angstrom": 0.35}}, "in_the_top_angstrom_of_a_cell_of_the_bare_face": "2 O and 1 Hf", "area_angstrom2": 105.6, "film_principal_strains": [0.0583, 0.0143], "angle_as_laid_between_film_shortest_in_plane_bond_and_face_shortest_repeat_degrees": 14.3, "k_mesh": [3, 3, 1], "electron_barrier_with_HSE06_edges_eV": 2.21, "ceramic_HSE06_gap_on_its_mesh_eV": 5.71, "barrier_range_over_the_middle_atoms_eV": 0.52, "barrier_definition": "The bulk's HSE06 conduction edge, lined up on the electrostatic potential at the slab's middle atoms, less the slab's r²SCAN+rVV10 Fermi level. The range is the span of those atoms' line-ups. That span is between single sites of a thin, relaxed slab, and isn't the mean's error. In 173 test designs the innermost atoms alone moved the mean by at most about 0.25 eV.", "bulk_HSE06_and_r2SCAN_edges_seconds_on_16_CPUs": 60, "crystals": ["HfO₂ is indexed in P21/c, with a = 5.092 Å, b = 5.184 Å, c = 5.259 Å, β = 99.3°, as DFT relaxed it."], "structure_relaxed_by_PET_MAD": {"cell_angstrom": [[10.185, 0.0, 0.0], [0.0, 10.368, 0.0], [0.0, 0.0, 29.369]], "elements": ["O", "O", "O", "O", "O", "O", "O", "O", "Hf", "Hf", "Hf", "Hf", "Hf", "Hf", "Hf", "Hf", "O", "O", "O", "O", "O", "O", "O", "O", "O", "O", "O", "O", "O", "O", "O", "O", "Hf", "Hf", "Hf", "Hf", "Hf", "Hf", "Hf", "Hf", "O", "O", "O", "O", "O", "O", "O", "O", "O", "O", "O", "O", "O", "O", "O", "O", "Hf", "Hf", "Hf", "Hf", "Hf", "Hf", "Hf", "Hf", "O", "O", "O", "O", "O", "O", "O", "O", "O", "O", "O", "O", "O", "O", "O", "O", "Hf", "Hf", "Hf", "Hf", "Hf", "Hf", "Hf", "Hf", "O", "O", "O", "O", "O", "O", "O", "O", "Pd", "Pd", "Pd", "Pd", "Pd", "Pd", "Pd", "Pd", "Pd", "Pd", "Pd", "Pd", "Pd", "Pd", "Pd", "Pd", "Pd", "Pd", "Pd", "Pd", "Pd", "Pd", "Pd", "Pd", "Pd", "Pd", "Pd", "Pd", "Pd", "Pd", "Pd", "Pd", "Pd", "Pd", "Pd", "Pd", "Pd", "Pd", "Pd", "Pd", "Pd", "Pd", "Pd", "Pd", "Pd", "Pd", "Pd", "Pd", "Pd", "Pd", "Pd", "Pd", "Pd", "Pd", "Pd", "Pd", "Pd", "Pd", "Pd", "Pd"], "positions_angstrom": [[1.488, 1.514, 5.5], [1.488, 6.698, 5.5], [6.58, 1.514, 5.5], [6.58, 6.698, 5.5], [3.794, 4.166, 5.854], [3.794, 9.35, 5.854], [8.887, 4.166, 5.854], [8.887, 9.35, 5.854], [0.268, 0.239, 6.414], [0.268, 5.422, 6.414], [5.36, 0.239, 6.414], [5.36, 5.422, 6.414], [2.623, 2.762, 6.657], [2.623, 7.946, 6.657], [7.715, 2.762, 6.657], [7.715, 7.946, 6.657], [4.128, 1.546, 7.155], [4.128, 6.73, 7.155], [9.22, 1.546, 7.155], [9.22, 6.73, 7.155], [1.038, 3.871, 7.583], [1.038, 9.055, 7.583], [6.131, 3.871, 7.583], [6.131, 9.055, 7.583], [1.408, 1.202, 8.057], [1.408, 6.386, 8.057], [6.501, 1.202, 8.057], [6.501, 6.386, 8.057], [3.356, 3.508, 8.587], [3.356, 8.692, 8.587], [8.449, 3.508, 8.587], [8.449, 8.692, 8.587], [5.029, 2.372, 8.974], [5.029, 7.555, 8.974], [10.122, 2.372, 8.974], [10.122, 7.555, 8.974], [2.172, 4.947, 9.362], [2.172, 10.131, 9.362], [7.265, 4.947, 9.362], [7.265, 10.131, 9.362], [3.828, 0.927, 9.732], [3.828, 6.111, 9.732], [8.92, 0.927, 9.732], [8.92, 6.111, 9.732], [0.587, 3.844, 10.377], [0.587, 9.028, 10.377], [5.68, 3.844, 10.377], [5.68, 9.028, 10.377], [1.057, 1.322, 10.705], [1.05, 6.502, 10.715], [6.151, 1.324, 10.704], [6.156, 6.51, 10.688], [2.943, 4.236, 11.235], [2.932, 9.422, 11.239], [8.029, 4.238, 11.231], [8.04, 9.423, 11.223], [4.587, 0.209, 11.613], [4.589, 5.409, 11.611], [9.673, 0.226, 11.622], [9.674, 5.391, 11.621], [1.731, 2.822, 12.013], [1.71, 8.008, 12.017], [6.809, 2.824, 12.016], [6.824, 8.01, 12.007], [3.405, 1.645, 12.425], [3.376, 6.834, 12.399], [8.49, 1.669, 12.422], [8.503, 6.836, 12.435], [0.23, 3.95, 12.936], [0.22, 9.149, 12.963], [5.303, 3.95, 12.959], [5.326, 9.138, 12.923], [0.661, 1.315, 13.445], [0.659, 6.49, 13.51], [5.77, 1.318, 13.448], [5.738, 6.487, 13.372], [2.599, 3.597, 13.871], [2.57, 8.773, 13.865], [7.691, 3.674, 13.855], [7.724, 8.865, 13.836], [4.138, 2.374, 14.297], [4.17, 7.623, 14.229], [9.276, 2.493, 14.254], [9.204, 7.592, 14.308], [1.518, 5.029, 14.684], [1.388, 10.153, 14.635], [6.433, 4.977, 14.624], [6.57, 10.23, 14.669], [3.079, 0.868, 15.09], [3.245, 6.095, 15.124], [8.222, 1.035, 15.139], [7.953, 6.25, 15.126], [5.196, 3.625, 15.526], [5.238, 8.891, 15.393], [0.15, 3.721, 15.497], [0.132, 8.805, 15.528], [13.964, 3.165, 17.28], [11.244, 2.514, 17.2], [18.637, 1.698, 17.193], [15.966, 1.013, 17.222], [14.603, 5.951, 17.177], [11.934, 5.285, 17.374], [9.263, 4.56, 17.27], [16.734, 3.757, 17.274], [15.296, 8.664, 17.374], [12.598, 8.04, 17.323], [9.911, 7.311, 17.249], [17.391, 6.569, 17.159], [13.258, 0.446, 17.2], [10.502, 10.153, 17.276], [17.976, 9.333, 17.3], [15.521, 2.644, 19.487], [12.779, 2.005, 19.411], [10.077, 1.284, 19.425], [17.538, 0.572, 19.478], [16.19, 5.439, 19.386], [13.513, 4.736, 19.492], [10.773, 4.037, 19.491], [18.234, 3.323, 19.412], [16.895, 8.137, 19.462], [14.166, 7.494, 19.472], [11.439, 6.844, 19.506], [18.932, 6.091, 19.417], [14.81, 10.279, 19.469], [12.13, 9.623, 19.448], [9.41, 8.877, 19.487], [17.085, 2.161, 21.622], [14.369, 1.47, 21.622], [11.654, 0.779, 21.622], [8.938, 0.088, 21.622], [17.764, 4.926, 21.622], [15.048, 4.235, 21.622], [12.332, 3.544, 21.622], [9.617, 2.852, 21.622], [18.443, 7.691, 21.622], [15.727, 7.0, 21.622], [13.012, 6.308, 21.622], [10.296, 5.617, 21.622], [16.406, 9.764, 21.622], [13.69, 9.073, 21.622], [10.974, 8.382, 21.622], [13.917, 3.083, 23.869], [11.201, 2.392, 23.869], [18.67, 1.7, 23.869], [15.954, 1.009, 23.869], [14.596, 5.848, 23.869], [11.88, 5.156, 23.869], [9.164, 4.465, 23.869], [16.633, 3.774, 23.869], [15.275, 8.612, 23.869], [12.559, 7.921, 23.869], [9.843, 7.23, 23.869], [17.312, 6.539, 23.869], [13.238, 0.318, 23.869], [10.522, 9.995, 23.869], [17.991, 9.303, 23.869]]}, "structure_relaxed_by_DFT": {"cell_angstrom": [[10.185, 0.0, 0.0], [0.0, 10.368, 0.0], [0.0, 0.0, 29.369]], "elements": ["O", "O", "O", "O", "O", "O", "O", "O", "Hf", "Hf", "Hf", "Hf", "Hf", "Hf", "Hf", "Hf", "O", "O", "O", "O", "O", "O", "O", "O", "O", "O", "O", "O", "O", "O", "O", "O", "Hf", "Hf", "Hf", "Hf", "Hf", "Hf", "Hf", "Hf", "O", "O", "O", "O", "O", "O", "O", "O", "O", "O", "O", "O", "O", "O", "O", "O", "Hf", "Hf", "Hf", "Hf", "Hf", "Hf", "Hf", "Hf", "O", "O", "O", "O", "O", "O", "O", "O", "O", "O", "O", "O", "O", "O", "O", "O", "Hf", "Hf", "Hf", "Hf", "Hf", "Hf", "Hf", "Hf", "O", "O", "O", "O", "O", "O", "O", "O", "Pd", "Pd", "Pd", "Pd", "Pd", "Pd", "Pd", "Pd", "Pd", "Pd", "Pd", "Pd", "Pd", "Pd", "Pd", "Pd", "Pd", "Pd", "Pd", "Pd", "Pd", "Pd", "Pd", "Pd", "Pd", "Pd", "Pd", "Pd", "Pd", "Pd", "Pd", "Pd", "Pd", "Pd", "Pd", "Pd", "Pd", "Pd", "Pd", "Pd", "Pd", "Pd", "Pd", "Pd", "Pd", "Pd", "Pd", "Pd", "Pd", "Pd", "Pd", "Pd", "Pd", "Pd", "Pd", "Pd", "Pd", "Pd", "Pd", "Pd"], "positions_angstrom": [[1.488, 1.514, 5.5], [1.488, 6.698, 5.5], [6.58, 1.514, 5.5], [6.58, 6.698, 5.5], [3.794, 4.166, 5.854], [3.794, 9.35, 5.854], [8.887, 4.166, 5.854], [8.887, 9.35, 5.854], [0.268, 0.239, 6.414], [0.268, 5.422, 6.414], [5.36, 0.239, 6.414], [5.36, 5.422, 6.414], [2.623, 2.762, 6.657], [2.623, 7.946, 6.657], [7.715, 2.762, 6.657], [7.715, 7.946, 6.657], [4.128, 1.546, 7.155], [4.128, 6.73, 7.155], [9.22, 1.546, 7.155], [9.22, 6.73, 7.155], [1.038, 3.871, 7.583], [1.038, 9.055, 7.583], [6.131, 3.871, 7.583], [6.131, 9.055, 7.583], [1.408, 1.202, 8.057], [1.408, 6.386, 8.057], [6.501, 1.202, 8.057], [6.501, 6.386, 8.057], [3.356, 3.508, 8.587], [3.356, 8.692, 8.587], [8.449, 3.508, 8.587], [8.449, 8.692, 8.587], [5.029, 2.372, 8.974], [5.029, 7.555, 8.974], [10.122, 2.372, 8.974], [10.122, 7.555, 8.974], [2.172, 4.947, 9.362], [2.172, 10.131, 9.362], [7.265, 4.947, 9.362], [7.265, 10.131, 9.362], [3.828, 0.927, 9.732], [3.828, 6.111, 9.732], [8.92, 0.927, 9.732], [8.92, 6.111, 9.732], [0.587, 3.844, 10.377], [0.587, 9.028, 10.377], [5.68, 3.844, 10.377], [5.68, 9.028, 10.377], [1.061, 1.326, 10.684], [1.052, 6.506, 10.69], [6.152, 1.328, 10.682], [6.158, 6.514, 10.666], [2.935, 4.257, 11.237], [2.923, 9.444, 11.239], [8.023, 4.255, 11.229], [8.035, 9.439, 11.219], [4.589, 0.222, 11.616], [4.593, 5.42, 11.612], [9.676, 0.237, 11.622], [9.678, 5.402, 11.623], [1.74, 2.821, 12.021], [1.708, 8.011, 12.017], [6.805, 2.829, 12.018], [6.826, 8.016, 12.012], [3.423, 1.674, 12.388], [3.398, 6.872, 12.342], [8.499, 1.695, 12.369], [8.511, 6.855, 12.392], [0.235, 3.969, 12.934], [0.21, 9.162, 12.949], [5.295, 3.968, 12.948], [5.326, 9.158, 12.906], [0.662, 1.322, 13.403], [0.666, 6.5, 13.458], [5.779, 1.335, 13.414], [5.746, 6.505, 13.339], [2.584, 3.564, 13.87], [2.554, 8.751, 13.853], [7.677, 3.658, 13.839], [7.711, 8.84, 13.826], [4.151, 2.38, 14.303], [4.158, 7.616, 14.216], [9.264, 2.485, 14.238], [9.215, 7.598, 14.293], [1.494, 5.012, 14.653], [1.382, 10.156, 14.61], [6.43, 4.989, 14.599], [6.554, 10.224, 14.651], [3.08, 0.844, 15.001], [3.242, 6.044, 15.014], [8.238, 0.994, 15.054], [7.996, 6.207, 15.055], [5.181, 3.669, 15.496], [5.228, 8.878, 15.339], [0.147, 3.689, 15.467], [0.163, 8.779, 15.492], [13.946, 3.147, 17.192], [11.258, 2.534, 17.131], [18.638, 1.728, 17.091], [15.965, 1.014, 17.119], [14.61, 5.972, 17.046], [11.934, 5.3, 17.284], [9.256, 4.614, 17.189], [16.766, 3.757, 17.196], [15.283, 8.65, 17.309], [12.614, 8.041, 17.236], [9.908, 7.33, 17.164], [17.382, 6.591, 17.067], [13.258, 0.428, 17.108], [10.484, 10.216, 17.188], [17.946, 9.36, 17.23], [15.513, 2.644, 19.374], [12.776, 1.994, 19.316], [10.068, 1.299, 19.343], [17.533, 0.589, 19.377], [16.175, 5.439, 19.288], [13.511, 4.731, 19.385], [10.756, 4.029, 19.389], [18.238, 3.327, 19.323], [16.885, 8.122, 19.377], [14.158, 7.468, 19.39], [11.422, 6.836, 19.41], [18.92, 6.1, 19.326], [14.796, 10.272, 19.38], [12.116, 9.617, 19.351], [9.413, 8.883, 19.376], [17.076, 2.143, 21.512], [14.36, 1.452, 21.512], [11.644, 0.761, 21.512], [8.928, 0.069, 21.512], [17.755, 4.908, 21.512], [15.039, 4.216, 21.512], [12.323, 3.525, 21.512], [9.607, 2.834, 21.512], [18.434, 7.672, 21.512], [15.718, 6.981, 21.512], [13.002, 6.29, 21.512], [10.286, 5.599, 21.512], [16.397, 9.746, 21.512], [13.681, 9.055, 21.512], [10.965, 8.364, 21.512], [13.907, 3.064, 23.758], [11.191, 2.373, 23.758], [18.66, 1.682, 23.758], [15.944, 0.991, 23.758], [14.586, 5.829, 23.758], [11.87, 5.138, 23.758], [9.154, 4.447, 23.758], [16.623, 3.756, 23.758], [15.265, 8.594, 23.758], [12.549, 7.903, 23.758], [9.833, 7.212, 23.758], [17.302, 6.52, 23.758], [13.228, 0.3, 23.758], [10.512, 9.976, 23.758], [17.981, 9.285, 23.758]]}, "run_times": ["search of a film's placings with PET-MAD (156 atoms): 158 s on 16 vCPUs (AMD EPYC).", "r²SCAN+rVV10 relaxation of a slab, 5 runs (60 to 156 atoms): 77 to 1,382 s each on 16 vCPUs (AMD EPYC, Intel Xeon).", "r²SCAN+rVV10 levels of a slab (156 atoms): 198 s on 16 vCPUs (AMD EPYC)."]}